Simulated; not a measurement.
{"series": "Ions by the loss of Cl from M(NtBu)Cl2, in the gas", "what_changes": "the central atom, M", "about": "These values are gathered from the members' own records, and the series may have further members that aren't given here. A pair of members is compared in the methods that have both. The methods disagree on it if two put it in opposite orders, each by more than any stated margin, and it's otherwise too close to tell if one is within that margin. Signs are counted likewise. A percentage is null where the mean size is within the margin. Agreement between methods doesn't show that they're right.", "quantities": [{"quantity": "the threshold at 0 K of dissociative attachment, with the electron on what is lost, in eV", "methods_and_checks": ["A threshold is the least energy that an electron has to bring for the parts at rest, with no barrier or resonance calculated, and a negative one means that the step gives out energy. Single points in PySCF, in a triple-zeta basis with diffuse functions (quadruple zeta for CCSD(T)), on ωB97X-D3(BJ) structures, with a shared spin–orbit shift and, unless the value is vertical, zero-point energy. A member may never have been made. Each ion has the lowest form that any start reached. Other isomers weren't searched for, and may lie lower. Thresholds of attachment aren't checked against measurements."], "members": [{"member": "e⁻ + Nb(NtBu)Cl2 → Nb(NtBu)Cl + Cl⁻", "ωB97M-V": 1.37, "PBE0-D3(BJ)": 1.38, "r²SCAN-D4": 1.41, "B2GP-PLYP-D3(BJ)": 1.52}, {"member": "e⁻ + Mo(NtBu)Cl2 → Mo(NtBu)Cl + Cl⁻", "ωB97M-V": 0.65, "PBE0-D3(BJ)": 0.67, "r²SCAN-D4": 0.69, "B2GP-PLYP-D3(BJ)": 0.79}], "agreement": {"margin": 0.05, "all methods": {"on_each_member's_sign": {"agree": 2, "disagree": 0}, "on_each_pair's_order": {"agree": 1, "disagree": 0}}, "PBE0-D3(BJ) against ωB97M-V": {"on_each_member's_sign": {"agree": 2, "disagree": 0}, "on_each_pair's_order": {"agree": 1, "disagree": 0}, "mean_difference": 0.015, "mean_absolute_difference_as_percent_of_the_mean_size": 1.5, "mean_absolute_difference_in_changes_between_members_as_percent_of_their_mean_size": 1.4}, "r²SCAN-D4 against ωB97M-V": {"on_each_member's_sign": {"agree": 2, "disagree": 0}, "on_each_pair's_order": {"agree": 1, "disagree": 0}, "mean_difference": 0.04, "mean_absolute_difference_as_percent_of_the_mean_size": 4.0, "mean_absolute_difference_in_changes_between_members_as_percent_of_their_mean_size": 0.0}, "B2GP-PLYP-D3(BJ) against ωB97M-V": {"on_each_member's_sign": {"agree": 2, "disagree": 0}, "on_each_pair's_order": {"agree": 1, "disagree": 0}, "mean_difference": 0.145, "mean_absolute_difference_as_percent_of_the_mean_size": 14.4, "mean_absolute_difference_in_changes_between_members_as_percent_of_their_mean_size": 1.4}}}, {"quantity": "the threshold at 0 K of dissociative ionisation, in eV", "methods_and_checks": ["A threshold is the least energy that an electron has to bring for the parts at rest, with no barrier or resonance calculated, and a negative one means that the step gives out energy. Single points in PySCF, in a triple-zeta basis with diffuse functions (quadruple zeta for CCSD(T)), on ωB97X-D3(BJ) structures, with a shared spin–orbit shift and, unless the value is vertical, zero-point energy. A member may never have been made. Each ion has the lowest form that any start reached. Other isomers weren't searched for, and may lie lower. The check that follows covers only the members that are marked as within it. On 16 measured thresholds of dissociative ionisation (of halomethanes, three hydrides and three carbonyls), ωB97M-V is off by a mean of 0.25 eV (2.1%), which passes the limit of 3% that was set beforehand, as do its trends."], "members": [{"member": "e⁻ + Nb(NtBu)Cl2 → Nb(NtBu)Cl⁺ + Cl + 2 e⁻", "ωB97M-V": 11.78, "PBE0-D3(BJ)": 11.69, "r²SCAN-D4": 11.76, "B2GP-PLYP-D3(BJ)": 11.72}, {"member": "e⁻ + Mo(NtBu)Cl2 → Mo(NtBu)Cl⁺ + Cl + 2 e⁻", "note": "In the reference determinant of B2GP-PLYP-D3(BJ), Mo(NtBu)Cl⁺ is a mixture of spins (⟨S²⟩ is 2.28, against 2.00 for a pure triplet), which makes B2GP-PLYP-D3(BJ) less sure.", "ωB97M-V": 11.56, "PBE0-D3(BJ)": 11.51, "r²SCAN-D4": 11.55, "B2GP-PLYP-D3(BJ)": 11.62}], "agreement": {"margin": 0.05, "all methods": {"on_each_member's_sign": {"agree": 2, "disagree": 0}, "on_each_pair's_order": {"agree": 1, "disagree": 0}}, "PBE0-D3(BJ) against ωB97M-V": {"on_each_member's_sign": {"agree": 2, "disagree": 0}, "on_each_pair's_order": {"agree": 1, "disagree": 0}, "mean_difference": -0.07, "mean_absolute_difference_as_percent_of_the_mean_size": 0.6, "mean_absolute_difference_in_changes_between_members_as_percent_of_their_mean_size": 18.2}, "r²SCAN-D4 against ωB97M-V": {"on_each_member's_sign": {"agree": 2, "disagree": 0}, "on_each_pair's_order": {"agree": 1, "disagree": 0}, "mean_difference": -0.015, "mean_absolute_difference_as_percent_of_the_mean_size": 0.1, "mean_absolute_difference_in_changes_between_members_as_percent_of_their_mean_size": 4.5}, "B2GP-PLYP-D3(BJ) against ωB97M-V": {"on_each_member's_sign": {"agree": 2, "disagree": 0}, "on_each_pair's_order": {"agree": 1, "disagree": 0}, "mean_difference": 0.0, "mean_absolute_difference_as_percent_of_the_mean_size": 0.5, "mean_absolute_difference_in_changes_between_members_as_percent_of_their_mean_size": 54.5}}}, {"quantity": "the threshold at 0 K of dissociative attachment, with the electron on what remains, in eV", "methods_and_checks": ["A threshold is the least energy that an electron has to bring for the parts at rest, with no barrier or resonance calculated, and a negative one means that the step gives out energy. Single points in PySCF, in a triple-zeta basis with diffuse functions (quadruple zeta for CCSD(T)), on ωB97X-D3(BJ) structures, with a shared spin–orbit shift and, unless the value is vertical, zero-point energy. A member may never have been made. Each ion has the lowest form that any start reached. Other isomers weren't searched for, and may lie lower. Thresholds of attachment aren't checked against measurements."], "members": [{"member": "e⁻ + Nb(NtBu)Cl2 → Nb(NtBu)Cl⁻ + Cl", "note": "The doublet of Nb(NtBu)Cl⁻ lies too close to its quartet to be sure of its spin.", "ωB97M-V": 3.55, "PBE0-D3(BJ)": 3.46, "r²SCAN-D4": 3.56, "B2GP-PLYP-D3(BJ)": 3.73}, {"member": "e⁻ + Mo(NtBu)Cl2 → Mo(NtBu)Cl⁻ + Cl", "note": "In the reference determinant of B2GP-PLYP-D3(BJ), Mo(NtBu)Cl⁻ is a mixture of spins (⟨S²⟩ is 2.17, against 2.00 for a pure triplet), which makes B2GP-PLYP-D3(BJ) less sure.", "ωB97M-V": 2.86, "PBE0-D3(BJ)": 3.19, "r²SCAN-D4": 3.37, "B2GP-PLYP-D3(BJ)": 2.97}], "agreement": {"margin": 0.05, "all methods": {"on_each_member's_sign": {"agree": 2, "disagree": 0}, "on_each_pair's_order": {"agree": 1, "disagree": 0}}, "PBE0-D3(BJ) against ωB97M-V": {"on_each_member's_sign": {"agree": 2, "disagree": 0}, "on_each_pair's_order": {"agree": 1, "disagree": 0}, "mean_difference": 0.12, "mean_absolute_difference_as_percent_of_the_mean_size": 6.6, "mean_absolute_difference_in_changes_between_members_as_percent_of_their_mean_size": 60.9}, "r²SCAN-D4 against ωB97M-V": {"on_each_member's_sign": {"agree": 2, "disagree": 0}, "on_each_pair's_order": {"agree": 1, "disagree": 0}, "mean_difference": 0.26, "mean_absolute_difference_as_percent_of_the_mean_size": 8.1, "mean_absolute_difference_in_changes_between_members_as_percent_of_their_mean_size": 72.5}, "B2GP-PLYP-D3(BJ) against ωB97M-V": {"on_each_member's_sign": {"agree": 2, "disagree": 0}, "on_each_pair's_order": {"agree": 1, "disagree": 0}, "mean_difference": 0.145, "mean_absolute_difference_as_percent_of_the_mean_size": 4.5, "mean_absolute_difference_in_changes_between_members_as_percent_of_their_mean_size": 10.1}}}]}